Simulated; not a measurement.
{"formula": "ScRuIrGa", "space_group": "Pmmm", "property": "optical response and colour of a metal", "method": {"name": "r²SCAN", "program": "dft", "known_error": "In our tests on 21 metals, its reflectance near 633 nm missed the measured one by 4 percentage points in the median, but by 19 to 28 in copper, TiN and AuAl₂, and in an earlier test by 38 in VN."}, "notes": ["The spectrum is that of independent particles, without local fields or spin–orbit coupling. The free electrons' damping isn't calculated, but taken as 0.1 eV. The transitions between bands are smeared by 0.1 eV, and their lifetimes, which would smooth peaks and dips, are left out.", "A reflectance is a flat surface's at normal incidence, and the colour is that of its mirror reflection in daylight. They and ε are means over polarisations. The film is free-standing and has that mean ε, and the sunlight is AM1.5G. The sphere is far smaller than the wavelength, and a value for a range is a mean over photon energy. The dip is the lowest clear local minimum from 390 to 750 nm, and its place is only rough.", "The lowest plasmon is taken as the first energy at which ε₁ rises through zero with an ε₂ under 2, or under 5 if that zero is sharp. The strongest peak of energy loss can lie far higher. Over 8 eV ε₁ often grazes zero, so the plasmon can be many eV wide, and another zero could have counted. Its energy hasn't been tested against measurement."], "values": {"unscreened_plasma_energy_of_free_electrons_eV": 5.43, "least_unscreened_plasma_energy_over_polarisations_eV": 5.16, "polarisation_of_plasmon_and_onset": "along a", "lowest_plasmon_eV": 13.37, "interband_onset_eV": null, "reflectance_percent": {"450 nm": 45, "550 nm": 45, "633 nm": 43, "650 nm": 42}, "permittivity_at_633_nm": {"ε1": 8.5, "ε2": 15}, "dip_in_reflectance": {"wavelength_nm": 720, "reflectance_percent": 41}, "interband_ε2": {"0.5 eV": 37, "0.75 eV": 21, "1 eV": 12, "1.25 eV": 11, "1.5 eV": 11, "2 eV": 15, "3 eV": 15, "5 eV": 12}, "colour_CIELAB": {"L*": 72, "a*": -1, "b*": -1, "C*": 1}, "sunlight_absorbed_by_an_opaque_piece_percent": 48, "daylight_through_a_10_nm_film_percent": 28, "width_of_hyperbolic_range_eV": 0.0, "absorption_of_a_small_sphere_in_water_um2_per_um3": {"400 to 700 nm": 12, "700 to 1350 nm": 8.7}, "mean_interband_ε2_from_800_to_2500_nm": 17}, "structure": {"cell": {"a": 3.178, "b": 4.302, "c": 4.344}, "sites": [["Sc", "1a", 0, 0, 0], ["Ru", "1f", 0.5, 0.5, 0], ["Ir", "1d", 0.5, 0, 0.5], ["Ga", "1g", 0, 0.5, 0.5]], "relaxed_in": "r²SCAN", "starting_structure": "a calculated one from the Alexandria database"}, "ground_state": {"method": "r²SCAN", "program": "dft", "energy_above_hull_meV_per_atom": 15, "magnetic_order": "none"}, "notes_on_the_results": {"notes": ["The free electrons' plasma energy is 5.43 eV (5.8 along a, 5.2 along b and 5.3 along c). The plasmon is given for light polarised along a, where the crystal conducts best. That polarisation's ε₁ first rises through zero at 1.61 eV, but with an ε₂ of 10 that is too damped to count as a plasmon. The lowest zero that is sharp, or has little loss, is the plasmon at 13.37 eV.", "Up to 8 eV, the mean ε₂ of the transitions between bands has a local peak of 17 at 3.8 eV. For light polarised along a, the ε₂ of the transitions between bands is already over 1 at 0.3 eV, the lowest energy that is looked at, so no onset is given. A clear window, in which it stays under 1 just above the plasmon, is looked for only where the plasmon lies under 5 eV.", "At 633 nm, by axis, ε is 5.6 + 9.5i along a, 9.3 + 17i along b and 11 + 18i along c. Depending on the polarisation, it reflects 35% along a, 46% along b and 46% along c, a contrast of 11 points.", "Between 0.5 and 5 eV, a small sphere of it in water absorbs with its most prominent peak at 1.37 eV, where its cross-section for each volume is 11 μm² per μm³ and ε is −4.8 + 12i for the polarisation that absorbs most. By 5 eV that cross-section has risen further, to 41. The sphere's plasmon needs ε₁ near −3.5 and a small ε₂.", "From 4.90 eV to 5.51 eV, ε₁ is negative for one polarisation and positive for another, and that is the widest of several such stretches. But to count as hyperbolic it has to be larger in size than ε₂ in both, and no such range is 0.05 eV wide. Within that stretch it comes nearest at 5.28 eV, where ε is 2.8 + 15i along a, 0.00 + 11i along b and −2.5 + 13i along c."]}, "run_times": {"this_property": ["r²SCAN single point with independent-particle optics (4 atoms, 980 k-points, 490-point k-mesh for the optics, 63 bands, k·p interpolation between the k-points): 49 s on 4 vCPUs (AMD EPYC)."]}}